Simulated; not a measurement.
{"formula": "Cu3VSe2S2", "space_group": "Cmm2", "property": "second-order optical susceptibility", "method": {"name": "r²SCAN perturbation theory to third order, for the electrons at low frequency with the ions held", "program": "The DFT code, with our own scripts for the figures over directions", "known_error": "In our tests on CdTe, ZnGeP₂, GaAs and ZnO, whose gaps in r²SCAN are under 1.5 eV, the largest entries were 1.2, 1.2, 1.35 and 3.2 times those measured with infrared light (ZnO's by Zu et al., arXiv:2304.14532), and a smaller entry was far rougher."}, "notes": ["The response has local fields but no excitons, and keeps r²SCAN's own gap, which is about 1.2 eV on its k-mesh, though a mesh can miss the band edges.", "d is half of χ⁽²⁾, in Voigt's notation with x, y and z along a, b and c. Symmetry, and Kleinman's at low frequency, gives the entries that aren't listed, and all change sign in the inverted crystal.", "A powder's d is Kurtz and Perry's root mean square over orientations, which ignores phase matching. The largest d is a size, without its sign.", "Copper's filled 3d levels lie too high in r²SCAN, which often makes the gap far too narrow, so the electrons' response may be several times too large.", "The remaining notes are on the crystal's structure and ground state.", "r²SCAN puts Cu's and Ag's filled d levels too high, so such a compound's gap is typically 0.6 to 1.1 eV too narrow, and can close."], "structure": {"cell": {"a": 7.615, "b": 7.886, "c": 5.475}, "sites": [["Cu", "2a", 0, 0, 0], ["Cu", "4c", 0.25, 0.25, 0.4821], ["V", "2a", 0, 0, 0.4928], ["Se", "4d", 0.2524, 0, 0.7372], ["S", "4e", 0, 0.2274, 0.258]], "relaxed_in": "r²SCAN", "starting_structure": "a calculated one from the Materials Project"}, "values": {"powder_d_pm_per_V": 6.08, "largest_d_with_pump_and_harmonic_polarised_alike_pm_per_V": 9.6, "light_polarised_for_that_d": "at θ = 39° from z and φ = 90° from x", "d_pm_per_V": {"d33": -8.23, "d32": -6.22, "d31": 5.28}, "refractive_indices_for_light_polarised": {"along a": 2.728, "along b": 2.692, "along c": 2.689}, "miller_ratio_pm_per_V": 0.024}, "ground_state": {"method": "r²SCAN", "program": "dft", "energy_above_hull_meV_per_atom": 0, "magnetic_order": "none"}, "notes_on_the_results": {"notes": ["Miller's ratio is the powder's d over the cube of the mean linear susceptibility. The run bounds its own numerical error at 0.06 pm/V in an entry of d."]}, "run_times": {"this_property": ["r²SCAN DFPT Raman tensors and χ⁽²⁾ with their ground state (8 atoms, 5×5×5 k-mesh, 7×7×7 k-mesh for the density and further k-points of its own for the field's response): 87 s on 16 vCPUs (AMD EPYC)."]}}